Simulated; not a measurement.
{"formula": "La3MnGaSe7", "space_group": "P6_3", "property": "electric field gradients and quadrupole couplings", "method": {"name": "r²SCAN+rVV10", "program": "dft", "known_error": "In our tests on 74 crystals, none a known magnet or with a U, 83 quadrupole couplings lay typically 10% from the measured ones, but small ones can be far off, and in four salts with nearly degenerate d orbitals Fe's Mössbauer splittings were mostly 1.6 to 3 times too large."}, "notes": ["The gradients are for atoms at rest. Vzz is the tensor's principal value of largest size. A coupling is the size of eQVzz/h, for the isotope's tabulated quadrupole moment Q (Stone, IAEA, INDC(NDS)-0833, 2021). A site's number counts its element's sites in the structure's order.", "The gradients are those of the magnetic state, whose order, uneven filling of the orbitals or slight distortion can give a site a gradient or an asymmetry that the structure's symmetry forbids. Where it makes a site's atoms differ, the largest is given. An NQR line leaves out the hyperfine field of that order, which would split it.", "The remaining notes are on the crystal's structure and ground state.", "Without a U, the gap in r²SCAN+rVV10 of a compound with moments on an open d shell can be several times too narrow.", "r²SCAN+rVV10 can choose the wrong magnetic order, or give one to a crystal that really has none."], "caution": "Some of these results are doubtful; see the notes after them.", "values": {"sites": {"La": {"Vzz_1e21_V_per_m2": 8.48, "asymmetry": 0.93, "isotope": "139La", "quadrupole_coupling_size_MHz": 42.2, "highest_NQR_line_MHz": 8.21}, "Mn": {"Vzz_1e21_V_per_m2": -0.37, "asymmetry": 0.0, "isotope": "55Mn", "quadrupole_coupling_size_MHz": 2.92, "highest_NQR_line_MHz": 0.875}, "Ga": {"Vzz_1e21_V_per_m2": -0.198, "asymmetry": 0.0, "Vzz_axis": "along c (towards a neighbouring Se)", "isotope": "69Ga", "quadrupole_coupling_size_MHz": 0.821, "highest_NQR_line_MHz": 0.41}, "Se1": {"Vzz_1e21_V_per_m2": 17.3, "asymmetry": 0.0}, "Se2": {"Vzz_1e21_V_per_m2": 18.2, "asymmetry": 0.08}, "Se3": {"Vzz_1e21_V_per_m2": -6.3, "asymmetry": 0.21}}}, "structure": {"cell": {"a": 10.582, "c": 6.333}, "sites": [["La", "6c", 0.1472, 0.3749, 0], ["Mn", "2a", 0, 0, 0.2834], ["Ga", "2b", "1/3", "2/3", 0.4138], ["Se", "2b", "1/3", "2/3", 0.7867], ["Se", "6c", 0.0923, 0.5734, 0.2699], ["Se", "6c", 0.0955, 0.2395, 0.5421]], "relaxed_in": "r²SCAN+rVV10", "starting_structure": "a measured one from the Crystallography Open Database"}, "ground_state": {"method": "r²SCAN+rVV10", "program": "dft", "energy_above_hull_meV_per_atom": 0, "magnetic_order": "antiferromagnetic"}, "notes_on_the_results": {"notes": ["By Löwdin's projections, Ga's p orbital along the axis of Vzz holds 0.61 electrons, and the two across it 0.60 each on average. These counts move charge from anions to cations, so they compare only between sites with like neighbours, and to about 0.03 electron. In our tests an imbalance of under 0.2 electron followed the gradient poorly.", "Where the asymmetry is near 1, Vzz's sign and axis say little."]}, "run_times": {"this_property": ["r²SCAN+rVV10 single point with electric field gradients (24 atoms, 96 k-points, spin-polarised): 2.0 min on 16 vCPUs (AMD EPYC).", "r²SCAN+rVV10 single point (24 atoms, 96 k-points, spin-polarised): 2.2 min on 16 vCPUs (AMD EPYC).", "Together these used 67 vCPU-minutes."]}}